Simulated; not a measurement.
{"fragment": "AlH", "formula": "AlH", "face": "RuAl(100)", "about": "Part of a network of reactions for the thermal atomic layer deposition of RuAl on itself. The slab was cut from the crystal at rev-vdW-DF2's lattice (a = 2.993 Å), and is 8.8 Å thick, with its lowest 57% of atoms held and Al outermost. In rev-vdW-DF2 it had the lowest surface energy of 8 endings of 5 low-index faces that aren't polar, each in its smallest cell, at chemical potentials midway between those of the film's equilibria with its two neighbouring solids. In rev-vdW-DF2's tests of this slab with Cl, CO and an adatom, a finer k-mesh than the energies' moved an energy of adsorption by up to 0.02 eV (0.9%), a wider cell (where the site was the same) by 0.02 eV (0.9%), and more held layers by 0.02 eV (1.2%), where the percentages are of those energies' mean size.", "method": "Plane-wave PAW DFT. rev-vdW-DF2 made the structures and vibrations, from starts that learned potentials proposed, and r²SCAN+rVV10, optB88-vdW and RPBE are single points on those structures. optB88-vdW is close kin to rev-vdW-DF2, so their agreement shows little, and RPBE has no dispersion, so it binds large fragments too weakly. A star marks what is adsorbed. Each fragment is alone in its cell on a clean face, where a film that grows is crowded and rough. Energies are electronic, with no zero-point energy unless they say so. The slab is Al48Ru36, with its lowest 48 atoms held, in a cell of 1.07 nm² by 25 Å, with a dipole correction. Its k-mesh is 2×2 shifted for structures and 3×3 for energies, which are extrapolated from a Gaussian smearing of 0.2 eV. Each energy had a search for lower electronic states. rev-vdW-DF2's also tested for a magnet, and the other methods have spin only where it found one. Free molecules and solids were relaxed in rev-vdW-DF2 too, in cells and meshes of their own, and each method has one cutoff for them and the slab. Atoms count as bonded within 1.22 times the sum of their covalent radii plus 0.1 Å, and hollows of different stacking aren't told apart. Wavenumbers are with the slab held still, so by the reduced mass the stretch of a bond to one of its atoms is too low, by up to about half where that atom is much the lighter.", "search": "The learned potential PET-MAD relaxed 32 starts, which were made by docking it at random sites. It then tried 16 changes to the lowest. Another learned potential relaxed 48 more starts. DFT relaxed 3 of the proposed structures.", "known_errors": ["Against 9 binding energies of H, O and small molecules on Ru, Rh and Ir, derived from measurements, the mean absolute error was 0.33 eV (29% of the mean size) in rev-vdW-DF2, 0.49 (43%) in r²SCAN+rVV10, 0.33 (29%) in optB88-vdW and 0.29 (25%) in RPBE. In rev-vdW-DF2, all of them were too strong. RPBE's error is mostly that of NH₃ and two alkanes, which it binds too weakly or not at all. In rev-vdW-DF2, 7 differences between them of over 0.2 eV (0.61 on average) were 25% off, and 100% had the right sign. So rev-vdW-DF2 missed our pass mark (0.2 eV and 25%, with differences under 50% off and 85% right in sign). Trends between faces are barely tested. No measured case had a halogen, a precursor or a large ligand, or was on Mo or a compound.", "In all 26 whole reactions that were checked against tabulated enthalpies (of metal halides, carbonyls and RuO₄), all four methods put the way from the gaseous precursor to the film too far uphill, by a mean 1.6 to 1.9 eV a molecule (47% to 57% of the mean size). Their spread doesn't show this error, and how it's shared among the steps is unknown.", "A random 75 early fragments were searched again, about three times as hard and from another seed. In rev-vdW-DF2 that found a state over 0.1 eV lower (3% of a mean formation energy) in 6 of them, by at most 0.8 eV. The larger ones among them had had about 50 to 65 starts on PET-MAD, where later ones have 112."], "first_starts_that_became_something_else_on_PET-MAD": {"Al* + H*": 7}, "formation_energy_eV": {"reaction": "Al(solid) + 0.5 H2(g) → AlH*", "rev-vdW-DF2": 0.22, "r²SCAN+rVV10": 0.44, "optB88-vdW": 0.13, "RPBE": 0.31, "range": "0.31 eV, 113% of their mean size (0.31 eV without RPBE)", "signs": "agree"}, "in_rev-vdW-DF2": {"bonded": "Al to 4 Al; H to 1 Al", "bonds_to_the_slab_Å": {"Al1–Al(s)": [2.75, 2.76, 2.79, 2.83], "H2–Al(s)": [1.75]}, "own_bonds_Å": {"Al1–H2": 1.77}, "bader_charge_e": -0.58, "bader_charges_e": {"Al1": 0.29, "H2": -0.88}, "work_function_eV": {"clean": 3.36, "with_it": 3.93}, "largest_move_of_a_slab_atom_Å": 0.13, "wavenumbers_cm-1": "113 162 187 539 1172 1230", "poses_and_their_eV_above_it_on_the_structures_mesh": [["Al to 4 Al; H to 1 Al", 0.0], ["Al to 4 Al; H to 2 Al and 1 Ru", 1.03]], "structure_Å": "Al1 0.00 0.00 1.89; H2 -1.74 -0.31 1.84; Al(s) -2.07 -0.38 0.12; Al(s) 0.47 -2.04 0.10; Al(s) -0.37 2.09 0.09; Al(s) 2.08 0.44 0.03"}, "run_times": ["a search for a fragment's poses with the learned potential PET-MAD (86 atoms): 119 s on 16 vCPUs (AMD EPYC).", "relaxations with a learned potential, and not DFT (86 atoms): 8 s on one shared H100.", "rev-vdW-DF2 relaxation of a slab, 4 runs (84 to 86 atoms): 28 to 71 s each on 16 vCPUs (AMD EPYC).", "rev-vdW-DF2 single point on a slab, with a search for lower electronic states, 3 runs (84 to 86 atoms): 19 to 267 s each on 16 vCPUs (AMD EPYC).", "r²SCAN+rVV10 single point on a slab, with a search for lower electronic states, 2 runs (84 to 86 atoms): 89 to 139 s each on 16 vCPUs (AMD EPYC).", "optB88-vdW single point on a slab, with a search for lower electronic states, 2 runs (84 to 86 atoms): 42 to 43 s each on 16 vCPUs (AMD EPYC).", "RPBE single point on a slab, with a search for lower electronic states, 2 runs (84 to 86 atoms): 21 to 33 s each on 16 vCPUs (AMD EPYC).", "rev-vdW-DF2 force constants of an adsorbate by finite differences in the DFT code (86 atoms): 183 s on 16 vCPUs (AMD EPYC)."]}